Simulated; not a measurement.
{"formula": "Sr2CuAuAs2", "space_group": "P-6m2", "property": "band gap", "method": {"name": "HSE06, without phonons or spin–orbit coupling, but for the values that name the coupling", "program": "dft", "known_error": "In our tests HSE06 closed several narrow gaps, of up to 0.3 eV, and an optical one of 0.75 eV. A zero can also be false where the real crystal has a lower symmetry."}, "structure": {"cell": {"a": 4.388, "c": 8.526}, "sites": [["Sr", "2g", 0, 0, 0.2473], ["Cu", "1c", "1/3", "2/3", 0], ["Au", "1f", "2/3", "1/3", 0.5], ["As", "1d", "1/3", "2/3", 0.5], ["As", "1e", "2/3", "1/3", 0]], "relaxed_in": "r²SCAN", "starting_structure": "a calculated one from the Open Quantum Materials Database"}, "values": {"band_gap_eV": 0.0, "band_gap_with_spin_orbit_eV": 0.0}, "ground_state": {"method": "r²SCAN", "program": "dft", "energy_above_hull_meV_per_atom": 21, "band_gap_eV": 0.0, "band_gap_with_spin_orbit_eV": 0.0, "magnetic_order": "none"}, "notes_on_the_results": {"notes": ["The valence and conduction bands overlap, by at least 0.11 eV.", "When HSE06 is made self-consistent with spin–orbit coupling, any gap is still under 0.05 eV."]}, "run_times": {"this_property": ["HSE06 single point with band energies (6 atoms, 144 k-points, bands at 4 k-points): 33 s on 16 vCPUs (AMD EPYC).", "HSE06+SOC single point (6 atoms, 144 k-points): 2.5 min on 16 vCPUs (AMD EPYC).", "HSE06+SOC single point with band energies, 2 runs (6 atoms, 144 k-points): 2.2 min (bands at 1 k-point) and 4.4 min (bands at 5 k-points) on 16 vCPUs (AMD EPYC).", "Together these used 2.6 vCPU-hours."]}}